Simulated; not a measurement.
{"property": "capture of carriers at a defect's level", "host": "wurtzite GaN", "formula": "GaN", "space_group": "P6_3mc", "defect": "F on a site of N next to Zn on a site of Ga", "symbol": "F_N–Zn_Ga", "level": "(0/-1)", "series": ["Capture at the levels of F_N–Zn_Ga in wurtzite GaN", "Capture at the (0/-1) level of F_N in wurtzite GaN, alone and with a neighbouring defect", "Capture at the (0/-1) level of Zn_Ga in wurtzite GaN, alone and with a neighbouring defect"], "method": "Every value is calculated by DFT, and not measured, in our plane-wave PAW DFT code. Each is under its method's name: the screened hybrid HSE06; DD-r²SCAN, which is r²SCAN with a share of 1/ε∞ = 0.184 of unscreened exact exchange; the middle-range hybrid HISS; or plain r²SCAN, whose gap is too narrow. The cell has 156 sites, on r²SCAN's lattice, with one mean-value k-point and smooth cutoffs centred on 510 eV (HSE06 and HISS) and 570 eV (DD-r²SCAN and r²SCAN). Each charge's start came from a search of many sites, shapes and spins in r²SCAN and HSE06, on an earlier build. HSE06 relaxed those starts. To find two states that a downhill path joins, one charge's structure is then given the other charge and relaxed. Each method relaxed both states at those spins, and followed each along the line through the minima, with closed shells kept unpolarised. Lower electronic states were searched for at both minima's structures, and not at the other points. The points take a looser SCF tolerance than the default, which moved a test's energy by under 0.2 meV. Where the carrier leaves its orbital on the defect, the difference of the two curves is extended as a straight line. Levels have Kumagai and Oba's correction (Phys. Rev. B 89, 195205), and count from that method's own band edges. The ions beyond the cell are added, as a second vibration that a point charge displaces, to the relaxation energies, Huang–Rhys factors, light, barriers and cross-sections. Cross-sections follow Alkauskas, Yan and Van de Walle (Phys. Rev. B 90, 075202), on each method's anharmonic curves. All take HSE06's electron–phonon coupling with the bands within 26 meV of the edge, uncorrected for the cell's charge, and a point charge's Sommerfeld factor at HSE06's harmonic mean mass. That analysis is by our own code. There is no spin–orbit coupling, dispersion term, vibrational entropy or narrowing of the gap by vibrations.", "lab_check": {"result": "This kind missed most of the marks that were set before it was compared with measurements. Only its levels passed. The figures are HSE06's, mostly for Si, Ge and GaN, and no gate oxide or silicon nitride was checked.", "levels": "Passed in HSE06 and DD-r²SCAN, and missed in the other two. 55 of 57 were found, and missed by 0.13 eV on average (10% of the gap), and by up to 0.67. DD-r²SCAN's missed by 0.13, HISS's by 0.18 and r²SCAN's by 0.28. Differences within a host missed by 0.14 eV, which is 90% of their mean size, though those over 0.2 eV had the right sign in 93% of pairs. The only three in oxides (Ga₂O₃ and ZnO) were all about 0.4 eV too shallow (34 to 71% of their depth). HSE06's gaps of GaN and AlN are 8% too narrow, and the other hybrids' 5 to 16% too wide. Oxides' gaps may be further off.", "relaxation_energies": "Missed. 20 were too large by 0.17 eV on average (53% of the measured mean), as an offset and not a factor, and the other hybrids' were larger still. In GaN about 0.07 eV of that comes from how the measured ones are defined. Changes within a host were good to 28%, and those over 0.1 eV had the right sign in 96% of pairs. Ten phonon energies were 37% too low, largely as they leave out the ions beyond the cell.", "light": "Missed. All 16 energies were too low, by 0.45 eV on average (17%; DD-r²SCAN's missed by 12% and HISS's by 11%) and by up to 1.3 in ZnO, though changes over 0.2 eV within a host all had the right sign. Ten widths in GaN were within 11% on average, but their order was unreliable.", "cross_sections": "Missed badly. 30 of 44 got a value. The 16 that release under three times their relaxation energy were off by a median factor of 10, and by up to 10⁵. The other 14 were off by a median factor of about 6,000, and by up to 10¹⁰ or more, nearly all too low, as were all 7 at attractive centres.", "barriers": "Missed. The cross-sections' own had a value for only 11, which missed by 0.02 eV on average, or as much as their size. Of the 16 classical barriers on the curves, 8 were under 0.1 eV, and the rest were 0.12 to 2.3 eV. So a high barrier or a small cross-section here doesn't show that the real capture is slow."}, "known_error": "A random sample, of 69 levels of 25 defects, was repeated in HSE06 in a cell about twice as large, at one k-point. In gaps over 2 eV the levels moved by 0.3% of the gap on average, the relaxation energies by 1.5% of their mean and the barriers by 5% of theirs. In narrower gaps those were 1.3%, 7% and 27%, the last mostly in a few cases. Cross-sections typically moved under twofold, but at worst by over 10⁵ (in Ge). By the later, fuller set of those repeats, about one in nine distances between the minima, and one in seven Huang–Rhys factors, moved by 10% or more. Searching 26 crossings in all coordinates changed their barriers by about 20% of their mean, and lowered 5 by over 0.1 eV. In a small cell, VASP's HSE06 repeated 172 sums of the two relaxation energies to 0.3% of their mean in the wider gaps, and to 0.5% in the narrower. In one more it ended in another electronic state, and was 55% higher. A barrier that rests on an extended curve is rough. Searching 61 defects again, with three times the random moves, found a lower state at 7 of their 183 stable charges (4%).", "definitions": "Q is the mass-weighted distance along the straight line from the higher charge's minimum (x = 0) to the lower's (x = 1). A charge's relaxation energy is its energy at the other's structure above its own minimum. Its phonon energy is from the cell's curvature along Q about that minimum, and its Huang–Rhys factor counts the phonons in its relaxation. A barrier on the curves is the least classical energy at which the two states meet, with the carrier at its band's edge. Tunnelling or a crossing off the line can make a real activation energy far lower, and a repulsive centre's field adds to it. Marcus's is (released − λ)²/4λ, for the mean relaxation energy λ, where the two are within twofold. A capture is inverted if it releases more than the final charge's relaxation energy. Light's energies are vertical ones, between the level and that band's edge. They're given where they lie in the gap and both charges keep the carrier on the defect, and don't show that it glows. A width is at half height, for a Gaussian. It takes one vibration along the line for all those in the cell, and so is narrower than they would give wherever soft and stiff ones both take part. A cross-section is for direct capture by many phonons alone, into one final structure, and is the coefficient over √(3kT/m), with the density-of-states mass. It leaves out capture through excited or hydrogen-like states, other vibrations, Auger capture and light, so a real one can be far larger. The carrier is taken to be in its band, though many oxides trap holes by themselves. A host's atom between the sites, with an empty site beside it, has sometimes just swung aside by about 1 Å, with its bonds whole. A small v is a vacancy.", "notes_with_values_in_HSE06_unless_they_name_another_method": ["Some of these results are doubtful; see the notes after them."], "band_gap_eV": {"HSE06": 3.21, "DD-r²SCAN": 3.69, "HISS": 4.06, "r²SCAN": 2.36}, "level_above_valence_band_eV": {"HSE06": 2.91, "DD-r²SCAN": 3.18, "HISS": 3.42, "r²SCAN": 2.32}, "distance_between_the_minima_u½Å": {"HSE06": 4.96, "DD-r²SCAN": 5.03, "HISS": 5.12, "r²SCAN": 5.03}, "longest_move_of_an_atom_Å": {"HSE06": 0.51, "DD-r²SCAN": 0.49, "HISS": 0.5, "r²SCAN": 0.5}, "part_of_each_relaxation_energy_from_ions_beyond_the_cell_eV": 0.14, "states": [{"charge": 0, "net_spin_μB": 1, "structure_in_HSE06": "One F lies 0.63 Å from a 4-fold site of N, with 2 Ga at 1.97 to 1.99 Å and 1 Zn at 2.20 Å. One Zn lies on a 4-fold site of Ga, with 3 N at 1.96 to 1.98 Å and 1 F at 2.20 Å. Those two atoms are 2.20 Å apart.", "relaxation_energy_eV": {"HSE06": 1.32, "DD-r²SCAN": 1.37, "HISS": 1.49, "r²SCAN": 1.24}, "phonon_energy_meV": {"HSE06": 19, "DD-r²SCAN": 19, "HISS": 20, "r²SCAN": 18}, "Huang_Rhys_factor": {"HSE06": 64.0, "DD-r²SCAN": 65.0, "HISS": 69.0, "r²SCAN": 63.0}}, {"charge": -1, "net_spin_μB": 0, "structure_in_HSE06": "One F lies between the sites, with 2 Ga at 1.88 to 2.15 Å and 1 Zn at 2.09 Å. One Zn lies on a 4-fold site of Ga, with 3 N at 1.97 to 1.99 Å and 1 F at 2.09 Å. A 4-fold site of N is empty, 1.06 Å from the F and 2.20 Å from the Zn. Those two atoms are 2.09 Å apart.", "relaxation_is_a_rough_one_from_an_extended_curve_in": "HSE06 and DD-r²SCAN", "relaxation_energy_eV": {"HSE06": 1.01, "DD-r²SCAN": 1.06, "HISS": 1.14, "r²SCAN": 0.83}, "phonon_energy_meV": {"HSE06": 24, "DD-r²SCAN": 24, "HISS": 25, "r²SCAN": 23}, "Huang_Rhys_factor": {"HSE06": 38.0, "DD-r²SCAN": 40.0, "HISS": 42.0, "r²SCAN": 31.0}}], "electron_capture": {"reaction": "F_N–Zn_Ga(0) + e⁻ → F_N–Zn_Ga(-1)", "centre": "neutral", "energy_released_eV": {"HSE06": 0.31, "DD-r²SCAN": 0.51, "HISS": 0.64, "r²SCAN": 0.04}, "barrier_on_the_curves_eV": {"HISS": 0.09}, "Marcus's_barrier_eV": {"HSE06": 0.16, "DD-r²SCAN": 0.1, "HISS": 0.09, "r²SCAN": 0.24}, "absorbed_light_that_frees_the_carrier_eV": {"HSE06": 1.63, "DD-r²SCAN": 1.88, "HISS": 2.13, "r²SCAN": 1.29}, "direct_multiphonon_cross_section_at_300_K_cm²": {"HSE06": 3.6e-16, "DD-r²SCAN": 7.2e-15, "HISS": 1.3e-14, "r²SCAN": 4.7e-18}, "its_range_among_the_hybrids_in_decades": 1.6, "in_HSE06": {"coupling_eV_per_u½Å": 0.13, "coupling_taken_at": "F_N–Zn_Ga(-1)", "Sommerfeld_factor_at_300_K": 1.0, "coefficient_at_300_K_cm³_per_s": 9.5e-09, "cross_section_cm²": {"150 K": 4.3e-18, "450 K": 1.8e-15}, "its_activation_energy_near_300_K_eV": 0.12}}, "hole_capture": {"reaction": "F_N–Zn_Ga(-1) + h⁺ → F_N–Zn_Ga(0)", "centre": "attractive", "energy_released_eV": {"HSE06": 2.91, "DD-r²SCAN": 3.18, "HISS": 3.42, "r²SCAN": 2.32}, "barrier_rests_on_an_extended_curve_in": "DD-r²SCAN, HISS and r²SCAN", "Marcus's_barrier_eV": {"HSE06": 0.65, "DD-r²SCAN": 0.79, "HISS": 0.84, "r²SCAN": 0.4}, "emitted_light_eV": {"HSE06": 1.58, "DD-r²SCAN": 1.81, "HISS": 1.93, "r²SCAN": 1.08}, "its_width_at_0_K_eV": {"HSE06": 0.45, "DD-r²SCAN": 0.46, "HISS": 0.48, "r²SCAN": 0.43}, "doubts_on_the_cross_section": "An attractive centre often captures much faster through its hydrogen-like states.", "direct_multiphonon_cross_section_at_300_K_cm²": {"HSE06": 5.6e-21, "DD-r²SCAN": 1e-22, "HISS": 4.2e-23, "r²SCAN": 7e-18}, "its_range_among_the_hybrids_in_decades": 2.1, "in_HSE06": {"coupling_eV_per_u½Å": 0.033, "coupling_taken_at": "F_N–Zn_Ga(-1)", "Sommerfeld_factor_at_300_K": 12.0, "coefficient_at_300_K_cm³_per_s": 5.6e-14, "cross_section_cm²": {"150 K": 2.8e-22, "450 K": 6.9e-20}, "its_activation_energy_near_300_K_eV": 0.15}}, "agreement_between_methods": {"the_level_lies": {"in the gap's upper half": "HSE06, DD-r²SCAN, HISS and r²SCAN"}, "the_lower_barrier_on_the_curves_is": {"the electron's": "HSE06, DD-r²SCAN, HISS and r²SCAN"}, "the_electron's_capture_is": {"not inverted": "HSE06, DD-r²SCAN, HISS and r²SCAN"}, "the_hole's_capture_is": {"inverted": "HSE06, DD-r²SCAN, HISS and r²SCAN"}, "range_of_λ_among_the_hybrids_as_percent_of_its_mean": 12}, "atoms_in_HSE06": {"orbital_that_takes_the_carrier": "By Löwdin's projections at x = 0.4 and one k-point, which can make like atoms differ, it has 35% on Ga3 (mostly p), 11% on Ga2 (mostly p) and 6% on N9 (mostly p), and 12% on the half of the atoms that is furthest from the defect.", "bonds_and_near_distances_that_change_most_Å_from_0_to_-1": ["Ga2–F1 1.990 → 2.150", "Ga2–N4 1.909 → 2.057", "F1–Zn1 2.204 → 2.086", "Ga3–N8 1.955 → 2.067", "Ga1–F1 1.973 → 1.877", "Ga2–N5 1.905 → 1.971"], "columns": "atom | place at x = 0, in Å from the defect's middle | move to x = 1, in Å | moments at x = 0 and 1, in μB | Bader charges likewise", "nearest_atoms": ["F1 | 0.94 -0.24 -0.52 | -0.28 0.31 -0.28 | 0.09 0.00 | -0.87 -0.86", "Zn1 | -0.94 0.24 0.52 | 0.00 0.02 0.00 | 0.03 0.00 | 1.13 1.13", "N1 | -2.40 -0.83 -0.24 | 0.00 0.02 -0.01 | 0.01 0.00 | -1.67 -1.67", "N2 | -0.74 0.13 2.47 | 0.00 0.00 0.01 | 0.01 0.00 | -1.67 -1.67", "Ga1 | 0.84 -0.75 -2.42 | -0.03 0.01 -0.07 | 0.03 0.00 | 1.73 1.75", "N3 | -0.75 2.07 -0.23 | -0.04 0.05 0.01 | 0.00 0.00 | -1.67 -1.66", "Ga2 | 2.59 0.24 0.49 | -0.21 -0.30 0.00 | 0.05 0.00 | 1.71 1.41", "Ga3 | 0.84 -2.68 0.50 | 0.15 0.24 0.00 | 0.35 0.00 | 1.25 0.98", "N4 | 2.47 2.02 -0.20 | -0.03 -0.13 0.04 | 0.00 0.00 | -1.68 -1.66", "N5 | 4.03 -0.78 -0.21 | 0.03 -0.02 0.00 | 0.01 0.00 | -1.69 -1.68", "N6 | 2.44 0.14 2.39 | 0.01 0.00 0.06 | 0.02 0.00 | -1.68 -1.68", "N7 | 2.45 -3.57 -0.20 | 0.03 -0.02 0.00 | 0.06 0.00 | -1.68 -1.69", "N8 | -0.76 -3.56 -0.20 | 0.09 0.10 0.02 | 0.06 0.00 | -1.68 -1.67", "N9 | 0.84 -2.66 2.45 | 0.01 0.01 0.03 | 0.07 0.00 | -1.68 -1.69"]}, "curves_in_HSE06": {"columns": "x | Q in u½Å | the cell's energy in eV above its own minimum, of F_N–Zn_Ga(0) | of F_N–Zn_Ga(-1). Brackets mark a point that the curve leaves out, as one charge's electrons are changing their state there or before it, and a dash one that wasn't obtained.", "points": ["-1.52 | -7.53 | 2.624 | (3.605)", "-1.14 | -5.68 | 1.424 | (2.424)", "-0.76 | -3.78 | 0.609 | (1.635)", "-0.37 | -1.81 | 0.137 | (1.149)", "0.00 | 0.00 | 0.000 | (0.816)", "0.20 | 0.99 | 0.042 | 0.620", "0.40 | 1.98 | 0.170 | 0.410", "0.60 | 2.97 | 0.394 | 0.210", "0.80 | 3.97 | 0.726 | 0.060", "1.00 | 4.96 | 1.180 | 0.000", "1.32 | 6.52 | 2.179 | 0.196", "1.54 | 7.63 | 3.109 | 0.637", "1.77 | 8.76 | (4.154) | 1.441", "1.98 | 9.83 | – | 2.655"]}, "host_crystal": {"primitive_cell_Å": ["3.1839 0.0000 0.0000", "-1.5920 2.7574 0.0000", "0.0000 0.0000 5.1846"], "supercell_matrix": [[3, -1, 1], [-2, -3, 2], [1, -2, -2]], "nearest_image_Å": 12.6, "means_over_directions_in_r²SCAN": {"optical_permittivity": 5.43, "static_permittivity": 9.95, "mean_longitudinal_optical_phonon_meV": 91}, "masses_of_one_band_and_valley_in_HSE06": {"electron": {"density_of_states": 0.2, "harmonic_mean": 0.2}, "hole": {"density_of_states": 1.4, "harmonic_mean": 0.51}}}, "notes_on_the_results": {"notes_with_values_in_HSE06_unless_they_name_another_method": ["F_N–Zn_Ga(0) is never the lowest charge (a negative U), by at least 0.25 eV: +1 and -1 are equal at 3.16 eV from the valence band's edge.", "In F_N–Zn_Ga(-1), F has left its site.", "In r²SCAN the relaxation energy of F_N–Zn_Ga(-1) is from a calculated point that the curves leave out, where the carrier has partly spread."]}, "run_times": ["HSE06 relaxation and search for lower electronic states in our DFT code, 3 runs (156 atoms): 24 to 28 s each on one H100.", "HSE06 in our DFT code: both charges' relaxations, the points of both curves, and the searches for lower electronic states (156 atoms): 211 s on one H100.", "HSE06 relaxation of the perfect supercell, and band edges in the primitive cell, in our DFT code (156 atoms): 16 s on one H200.", "HSE06 electron–phonon couplings with the band edges in our DFT code (156 atoms): 132 s on one H100.", "DD-r²SCAN in our DFT code: both charges' relaxations, the points of both curves, and the searches for lower electronic states (156 atoms): 269 s on one H100.", "DD-r²SCAN relaxation of the perfect supercell, and band edges in the primitive cell, in our DFT code (156 atoms): 23 s on one H200.", "HISS in our DFT code: both charges' relaxations, the points of both curves, and the searches for lower electronic states (156 atoms): 270 s on one H100.", "HISS relaxation of the perfect supercell, and band edges in the primitive cell, in our DFT code (156 atoms): 27 s on one H200.", "r²SCAN in our DFT code: both charges' relaxations, the points of both curves, and the searches for lower electronic states (156 atoms): 1,037 s on 32 vCPUs (AMD EPYC 9755).", "r²SCAN relaxation of the perfect supercell, and band edges in the primitive cell, in our DFT code (156 atoms): 24 s on 32 vCPUs (AMD EPYC)."]}